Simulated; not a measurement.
{"formula": "PrZn3P3", "space_group": "P6_3/mmc", "property": "Seebeck coefficient against doping and temperature", "of": {"carriers": "electrons"}, "method": {"name": "Boltzmann equation at a constant relaxation time, on HSE06's bands without spin–orbit coupling", "program": "Our DFT code and BoltzTraP2 26.3.1", "known_error": "In our tests on five undoped semimetals at 300 K, it had the wrong sign in two, and missed the measured coefficients by 8 to 79 μV/K, while it gave another, Fe₂VAl, a false gap of about 1 eV. In later tests with our DFT code on ScAs and WSi₂, whose bands overlap by over 1 eV, it had the right signs, and missed their small coefficients by up to 7 μV/K. In our tests on 16 doped crystals with gaps under 1 eV in r²SCAN, it missed 66 measured coefficients by 20 μV/K in the median, and nine in ten by under 70. Those tests were with spin–orbit coupling. Our tests had bands that were fitted to HSE06's levels at fewer k-points. Our checks add no k-points between the lines that a note describes, so a value can occasionally be off by several times what they show, above all where many bands cross near an edge, as in a supercell."}, "notes": ["Each mass is that of one parabolic band with as many electrons and the same conductivity or Seebeck coefficient. Those are of the electrons alone, and count the undoped crystal's own among them.", "The values without an axis are for grains of all orientations side by side.", "While one sign of carrier conducts, the coefficient depends on how the relaxation time changes with energy, and not on its length. The second set of values has scattering in proportion to the density of states, which in doped crystals missed measurements by more, nearly always falling short, and sometimes had the wrong sign.", "Doping only moves the Fermi level in the static crystal's bands, which is crude at 10²¹ per cm³. Phonon drag and polarons are left out, and whether the crystal can be so doped or so heated isn't calculated.", "The remaining notes are on the crystal's structure and ground state.", "Pr is calculated as trivalent, with its 4f electrons held in the core, so their moment and levels are left out. Its PAW file is pslibrary's, regenerated with an added f projector that was set by agreement with VASP."], "caution": "Some of these results are doubtful; see the notes after them.", "values": {"net_doping_per_cm3": [1e+18, 1e+19, 1e+20, 1e+21], "seebeck_coefficient_microvolt_per_K": {"300 K": [-508, -312, -140, -40], "600 K": [-323, -407, -226, -75], "900 K": [null, -277, -272, -103]}, "seebeck_coefficient_with_scattering_by_density_of_states_microvolt_per_K": {"300 K": [-450, -256, -90, -33], "600 K": [-103, -336, -166, -59], "900 K": [75, -115, -215, -83]}, "seebeck_coefficient_by_axis_microvolt_per_K": {"a": {"300 K": [-512, -317, -145, -42], "600 K": [-340, -415, -233, -78], "900 K": [-114, -293, -279, -106]}, "c": {"300 K": [-489, -293, -118, null], "600 K": [null, -367, null, null], "900 K": [null, null, null, null]}}, "conductivity_over_relaxation_time_1e18_per_ohm_m_s": {"300 K": [0.067, 0.66, 6.4, 54], "600 K": [0.11, 0.62, 6.0, 52], "900 K": [0.72, 0.93, 5.7, 51]}, "conductivity_over_relaxation_time_by_axis_1e18_per_ohm_m_s": {"a": {"300 K": [0.08, 0.8, 7.8, 74], "600 K": [0.14, 0.78, 7.7, 72], "900 K": [0.91, 1.2, 7.5, 71]}, "c": {"300 K": [0.04, 0.39, 3.4, null], "600 K": [0.057, 0.29, null, null], "900 K": [null, null, null, null]}}, "undoped_seebeck_coefficient_microvolt_per_K": {"300 K": -44, "600 K": null, "900 K": null}, "undoped_seebeck_coefficient_with_scattering_by_density_of_states_microvolt_per_K": {"300 K": 268, "600 K": 164, "900 K": 96}, "undoped_seebeck_coefficient_by_axis_microvolt_per_K": {"a": {"300 K": -60, "600 K": -72, "900 K": -85}, "c": {"300 K": null, "600 K": null, "900 K": null}}, "undoped_conductivity_over_relaxation_time_1e18_per_ohm_m_s": {"300 K": 0.00039, "600 K": 0.091, "900 K": 0.71}, "undoped_conductivity_over_relaxation_time_by_axis_1e18_per_ohm_m_s": {"a": {"300 K": 0.00046, "600 K": 0.11, "900 K": 0.9}, "c": {"300 K": 0.00025, "600 K": 0.051, "900 K": null}}, "undoped_carriers_of_each_sign_per_cm3": {"300 K": 3000000000000000.0, "600 K": 7.6e+17, "900 K": 6.6e+18}, "fermi_level_above_the_conduction_band_bottom_eV": {"300 K": [-0.09, -0.02, 0.06, 0.26], "600 K": [-0.22, -0.11, 0.02, 0.25], "900 K": [-0.25, -0.2, -0.03, 0.24]}, "conductivity_mass_in_electron_masses": {"300 K": [0.42, 0.43, 0.44, 0.53], "600 K": [0.46, 0.46, 0.47, 0.54], "900 K": [0.49, 0.49, 0.5, 0.55]}, "seebeck_mass_in_electron_masses": {"300 K": [1.1, 1.1, 1.2, 1.3], "600 K": [1.2, 1.3, 1.3, 1.3], "900 K": [null, 1.3, 1.3, 1.2]}, "highest_power_factor_over_relaxation_time_1e10_W_per_m_K2_s": {"300 K": 13, "600 K": 38, "900 K": null}, "doping_at_that_power_factor_per_cm3": {"300 K": 3e+20, "600 K": 4e+20, "900 K": null}, "seebeck_coefficient_at_that_power_factor_microvolt_per_K": {"300 K": -82, "600 K": -135, "900 K": null}, "with_a_coefficient_of_at_least_100_microvolt_per_K": {"highest_power_factor_over_relaxation_time_1e10_W_per_m_K2_s": {"300 K": 13}, "doping_at_that_power_factor_per_cm3": {"300 K": 2e+20}, "seebeck_coefficient_at_that_power_factor_microvolt_per_K": {"300 K": -101}}, "gap_of_these_bands_eV": 0.46}, "structure": {"cell": {"a": 4.032, "c": 20.11}, "sites": [["Pr", "2a", 0, 0, 0], ["Zn", "2c", "1/3", "2/3", 0.25], ["Zn", "4f", "1/3", "2/3", 0.6308], ["P", "2d", "1/3", "2/3", 0.75], ["P", "4f", "1/3", "2/3", 0.0895]], "relaxed_in": "r²SCAN", "starting_structure": "a measured one from the Crystallography Open Database"}, "ground_state": {"method": "r²SCAN", "program": "our DFT code", "energy_above_hull_meV_per_atom": 0, "magnetic_order_without_4f_moments": "none"}, "notes_on_the_results": {"notes": ["HSE06's levels were calculated at every k-point. A rough fit to them, from r²SCAN's bands, served only to choose the first of those k-points.", "The bands have a gap of 0.46 eV. The 4f electrons of Pr are held in the core. That leaves out their moments, which would scatter the carriers, and their levels, which may lie in the gap and trap them.", "These bands leave out spin–orbit coupling, which our DFT code can't give with the PAW files that we made to hold 4f in the core. It would change the coefficient wherever it splits or moves a band's edge. In VASP's r²SCAN, the bands have a gap of 0.12 eV with it, and a gap of 0.15 eV without.", "The sums count the calculated bands' states within 1.2 eV of the band edges, with BoltzTraP2's limit on the Fermi function's argument (fd._FD_XMAX) set to 60. For the second set, our script finds the mean squared velocity at each energy in bins of 0.005 meV, on up to eight randomly shifted k-meshes.", "BoltzTraP2 interpolated the bands from 260 k-points that symmetry leaves distinct, and misses further points near the edges by about 2 meV. The crystal's lattice planes lie up to 20.1 Å apart, so each k-point near a band edge was put on a line of 16 across the zone, at right angles to those planes. As a check, the sums were repeated with lines of half as many, and with a Fourier series that is smoother from one line to the next, each time with other random shifts. That changes the given tables of Seebeck coefficients and conductivities by 5% or less, with a coefficient's size taken as at least 86 μV/K and at most 500. Any that it changes by over 5%, or doesn't give, is null, as is an axis's coefficient wherever its conductivity is. So is any mass or power factor that rests on one, or itself changes by over 10%, or whose best doping isn't settled.", "The undoped crystal's own electrons and holes change the coefficient by 10 μV/K or more up to 10¹⁸ per cm³ at 600 K and up to 10¹⁹ at 900 K, and the second set's often at heavier doping and lower temperature too. Those values hang on the gap, and on giving electrons and holes the same relaxation time.", "The undoped values hang on the gap, and the coefficient above all on the assumption that electrons and holes have the same relaxation time. At 300 K the two sets disagree even in its sign, so the bands alone don't settle it. At 300 K they hold only for a perfect crystal, since a real one's defects can outnumber so few carriers.", "The highest power factor is sought among the dopings of 10¹⁷ to 10²¹ per cm³ that give the coefficient the carriers' own sign, and leave the Fermi level within 0.5 eV of the gap. At 300 K its coefficient is under 100 μV/K in size, so the carriers' own conduction of heat would leave a poor thermoelectric.", "The remaining notes are on the crystal's structure and ground state.", "In r²SCAN, a gap as narrow as this crystal's is often half the real one, or less."]}, "run_times": {"this_property": ["Our DFT code, r²SCAN single point with band energies, 4 runs (14 atoms, 98 k-points): from 13 s (bands at 5 k-points) to 29 s (bands at 43 k-points) on 4 vCPUs (Intel Xeon), summing to 79 s.", "Our DFT code, r²SCAN single point with band energies (14 atoms, 98 k-points, bands at 79 k-points): 13 s on 16 vCPUs (Intel Xeon).", "Gaussian-process model of a hybrid's correction to the bands, 4 runs: 1 s each on 4 vCPUs (AMD EPYC), summing to 4 s.", "Our DFT code, HSE06 single point with band energies, 5 runs (14 atoms, 25 k-points, light settings): from 1.7 min (bands at 20 k-points) to 27 min (bands at 152 k-points) on 16 vCPUs, summing to 54 min.", "BoltzTraP2, band interpolation and Boltzmann transport, 3 runs (14 atoms, 12 bands): from 9 s (148 irreducible k-points) to 25 s (260 irreducible k-points) on 4 vCPUs (AMD EPYC), summing to 58 s.", "Together these used 15 vCPU-hours."]}}